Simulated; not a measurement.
{"formula": "C4O2SCl4", "space_group": "C2/c", "property": "Bader charges", "method": {"name": "r²SCAN+rVV10, with Bader's analysis of the density", "program": "our DFT code", "known_error": "In our tests on over 100 crystals, our DFT code's and VASP's mean charges of an element differed by 0.01 e in the median, and by about 0.3 e at most, in perchlorates, where our DFT code's match a calculation with all the electrons."}, "notes": ["Sites are numbered by element in the order of the structure's list, and are given only where an element's atoms differ by 0.05 e or more.", "A Bader charge is not an oxidation state: in a salt it's usually smaller, and in an alloy it also counts how the atoms share the space.", "Our own script averages the atoms' charges, and gives any maximum of the density on a bond between two like atoms of a non-metal or metalloid to those atoms.", "The remaining notes are on the crystal's structure and ground state.", "In a crystal of molecules, the gap in r²SCAN+rVV10 was typically 35 to 45% narrower than by G₀W₀ in our tests."], "structure": {"cell": {"a": 18.113, "b": 7.782, "c": 11.605, "beta": 92.98}, "sites": [["C", "8f", 0.0972, 0.2269, 0.0377], ["C", "8f", 0.099, 0.0545, 0.0401], ["C", "8f", 0.1417, 0.0239, 0.4487], ["C", "8f", 0.1693, 0.0901, 0.8755], ["O", "8f", 0.0865, 0.368, 0.8318], ["O", "8f", 0.2055, 0.4054, 0.9433], ["S", "8f", 0.1418, 0.3011, 0.9135], ["Cl", "8f", 0.0522, 0.3676, 0.1179], ["Cl", "8f", 0.0542, 0.0698, 0.6338], ["Cl", "8f", 0.1561, 0.2379, 0.4439], ["Cl", "8f", 0.2282, 0.0602, 0.7703]], "relaxed_in": "r²SCAN+rVV10", "starting_structure": "a measured one from the Crystallography Open Database"}, "values": {"mean_charges_e": {"C": 0.1, "O": -1.33, "S": 2.73, "Cl": -0.11}, "charges_of_unlike_sites_e": {"C1": 0.01, "C2": 0.18, "C3": 0.19, "C4": 0.01, "Cl1": -0.09, "Cl2": -0.14, "Cl3": -0.11, "Cl4": -0.1}, "mean_basin_volumes_Å3": {"C": 9.1, "O": 18.6, "S": 6.7, "Cl": 30.2}}, "ground_state": {"method": "r²SCAN+rVV10", "program": "our DFT code", "energy_above_hull_meV_per_atom": 307, "magnetic_order": "none"}, "run_times": {"this_property": ["Our DFT code, r²SCAN+rVV10 single point with Bader charges (44 atoms, 48 k-points): 62 s on 16 vCPUs (Intel Xeon)."]}}